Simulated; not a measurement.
{"title": "A matched pair for the selective deposition of TaN: Ta(NMe₂)₅, with no inhibitor, on TaN(100) and on SiO₂", "precursor": "Ta(NMe₂)₅ [pentakis(dimethylamido)tantalum]", "series": ["Selective deposition: Ta(NMe₂)₅ [pentakis(dimethylamido)tantalum], with no inhibitor, on two surfaces. The first is each member in turn, and the second is amorphous SiO₂ with 4.1 OH per nm²", "Selective deposition: each precursor, with no inhibitor, on two surfaces. The first is bare cubic TaN(100), distorted, and the second is amorphous SiO₂ with 4.1 OH per nm²"], "method": "Plane-wave PAW DFT, on periodic slabs. Learned potentials quenched any glass and proposed the poses and paths, and r²SCAN+rVV10 refined the lowest, so it gives the structures, bond lengths and charges. The other functionals' energies are single points on those structures, with hybrids only where the slab has a gap. A lower pose or path may exist, and only a few sorts of first reaction were searched.", "known_errors": "Such calculations failed our test of whether they predict a measured selectivity. A kinetic rule, which we fixed beforehand, turned their energies into a call of growth on one surface, on the other, or with no selectivity. It was right for 22 of 50 published cases (44%), where always saying “no selectivity” is right for 25. Of the 25 selective cases it got 6 and had 3 backwards, and it called 9 of the other 25 selective. Where all the functionals agreed it was right for 19 of 38. On 24 further cases it got 11, as does that same guess. This tests the slabs, the energies and that rule together, and says nothing of any one energy's accuracy. The simpler comparisons of rates that are given here weren't tested themselves, and neither they nor the methods' agreement should be read as a forecast of whether or where a film grows. Each surface is one small, ideal patch, which is taken to stay as it is. A rate is that of the most reactive site that was found, however scarce, so a face with few such sites can seem as reactive as one with many. Steps, grain boundaries, dirt, later reactions, the precursor's decomposition in the gas and the growth of nuclei are left out, so a ratio of first steps' rates isn't a film's selectivity. This method's transition states missed our check against measurements: r²SCAN+rVV10 put 18 of 19, mostly of small molecules on silicon and metals, lower against the gas than experiments do, and was off by 0.38 eV on average (76% of their mean size, or 3.7 decades in a rate at 250 °C), and rev-vdW-DF2 by 0.30 eV (59%). A second check judged r²SCAN+rVV10's mean errors by pass marks that we fixed beforehand. Its measurements are mostly of small molecules, and its desorptions mostly of weakly bound ones, near 200 K. The 55 free-energy barriers to desorption from metals were 22% off, mostly too high, which passes, but is no better than guessing one value for all (rev-vdW-DF2 was 30% off, mostly too low, and misses). Without Au and Ag r²SCAN+rVV10's error is 32%, which would miss. The 31 on bare oxides and graphite were 18% off, which passes (rev-vdW-DF2 was 29% off, and misses). The 20 prefactors of desorption were 1.5 decades off, mostly too high, which only just passes, but is no better than guessing one value for all. The 16 free-energy barriers to a first reaction on metals were 26% off, mostly too low, which misses (rev-vdW-DF2 was 26% off, mostly too low, and misses). The 14 free-energy barriers to a layer's decomposition on metals were 51% off, mostly too high, which misses, and is no better than guessing one value for all (rev-vdW-DF2 was 50% off, and misses). The worst was four times too high, in a perfect layer that left its fragments no free site, and 3 more layers gave no value. The 10 chances that a precursor reacts at a collision were 4.2 decades off, too high in 8, which misses, and is no better than guessing one value for all (rev-vdW-DF2 was 4.0 decades off, too high in 8, and misses). About half of those references are our estimates from the dose that saturates a face, whereas the calculation is for its best site. The 12 chances that H₂ or CH₄ reacts at a collision with a metal were 1.6 decades off, too high in 12, which passes (rev-vdW-DF2 was 1.0 decades off, too high in 10, and passes). The 43 full layers' densities were 27% off, which misses. On metals the outcome was right for 42 of 43 molecules that react on heating, and 18 of 27 that leave whole, which misses. Another 5 of its slowest cases hadn't ended. No rate was checked for a precursor of Mo, Ru or Hf, on a native oxide, or for any precursor on a layer. The TaN(100) slab isn't in its lowest form. The values here count from the slab as it was prepared, unless they say otherwise. We didn't test whether a state has taken a lower form. Our TaN(100) has only three planes, which may be too few. The SiO₂ slab isn't in its lowest form. The values here count from the slab as it was prepared, unless they say otherwise.", "definitions": "Energies are electronic ones, in eV, with no zero-point term. A binding energy, a top and a reaction energy count from the surface and the molecule apart, and are negative where they lie lower. A reaction's top is its highest saddle, or what stands in for one, and its products may lie higher still. Its barrier is that top above the whole molecule's bound state, as it's given. No barrier was searched between that state and the gas or a path's start, so the desorption barrier is taken as the binding's size. A reaction's values are those of the site where its path was followed, and its product may lie lower at another. A table of the fastest reaction's rates takes each method's own fastest at each temperature. A star marks what is bound to the surface, and ·H a molecule or ligand that has taken up a hydrogen.", "rates": {"about": "Rates are by transition-state theory, from each named method's energies on r²SCAN+rVV10's structures, with a value for each temperature. The spread is the range of the methods' logarithms. rev-vdW-DF2 and optB88-vdW are close kin, so their agreement shows little. Gases are ideal, with their translation, rigid rotation, symmetry number and spin. Calculated vibrations are r²SCAN+rVV10's harmonic ones, of the whole molecule and of the surface's light atoms that it engages. A small imaginary one counts as real, and any under 50 cm⁻¹ is raised to that. Every site is taken to cover 0.2 nm², to match the calculated one, to ignore its neighbours and to trap each molecule that strikes it while it's empty. Desorption follows from that by detailed balance. “At once” marks a constant over kT/h, about 10¹³ s⁻¹, where this theory fails and no spread is given. A reaction's rate is how fast an unreacted site is converted for good, if that were its only reaction. A product can fall back until its by-product leaves, or until a further step uses it up, which is assumed to take a second. Only the time that a site spends unreacted is counted, so a rate can exceed that step's. The rate includes the wait for a molecule, so it can't exceed the collisions, and methods that all reach that limit may still differ on the barrier. Tunnelling, other conformers and a weakly bound molecule's free gliding are left out, so the spread isn't the whole error. These are single steps on an ideal face, and not rates of growth.", "celsius": [150, 250, 350], "pressures_Pa": {"precursor": 10}}, "surfaces": {"TaN(100)": {"is": "bare cubic TaN(100), distorted", "note": "Real cubic TaN has vacancies. This perfect, thin slab distorts, which lifts one top N in four and lowers the energy by about 0.17 eV for each top Ta. That pattern is this cell's, not a measured one, and an adsorbate can change it.", "work_function_eV": {"r²SCAN+rVV10": 3.34}}, "SiO₂": {"is": "amorphous SiO₂ with 4.1 OH per nm²", "note": "This is one patch of 1.5 nm² of one glass, whose sites differ from each other and from other patches'. It has strained small rings, and hollows about 5 Å deep.", "slab's_band_edges_from_the_vacuum_eV": {"r²SCAN+rVV10": {"highest_filled": -8.15, "lowest_empty": -1.93}, "HSE06-D3(BJ)": {"highest_filled": -9.09, "lowest_empty": -1.75}}}}, "precursor_on_the_clean_surfaces": {"TaN(100)": {"cell": "1.54 nm², 96 atoms before the gas, 3×3 k-points and 510 eV", "doubts": ["Some of these results are doubtful; see the notes after them."], "whole_molecule": {"held_by": "1 bond between its Ta and the face's N and 3 bonds between its N and the face's Ta", "shortest_distances_Å": {"its Ta to the face's N": 1.99, "its N to the face's Ta": 2.21}, "its_most_stretched_bond": "Ta–N, by 21%", "bader_charge_of_the_bound_molecule_e": -0.54, "binding_energy_eV": {"r²SCAN+rVV10": -3.36, "rev-vdW-DF2": -2.42, "optB88-vdW": -2.8, "spread": "0.94 eV (28%)"}, "vibrations": "calculated", "desorption": {"log10_prefactor_per_second_at_250_C": 23.8, "log10_rate_constant_per_second": {"r²SCAN+rVV10": [-14.8, -7.4, -2.4], "rev-vdW-DF2": [-3.5, 1.7, 5.3], "optB88-vdW": [-8.1, -2.0, 2.2], "spread": [11.3, 9.1, 7.7]}}}, "fastest_reaction_by_r²SCAN+rVV10_at_250_C": {"equation": "Ta(NMe₂)₅ → Ta(NMe₂)₄* + NMe₂*", "doubts": ["Some of these results are doubtful; see the notes after them."], "sort": "scission of its Ta–NMe₂ bond", "lengths_at_its_top_Å": {"Ta–N, parting": 3.96}, "bader_charge_of_the_gas's_atoms_at_its_end_e": -0.87, "barrier_eV": {"r²SCAN+rVV10": 0.64, "rev-vdW-DF2": 0.41, "optB88-vdW": 0.46, "spread": "0.23 eV (36%)"}, "top_eV": {"r²SCAN+rVV10": -2.73, "rev-vdW-DF2": -2.01, "optB88-vdW": -2.34, "spread": "0.72 eV (26%)"}, "reaction_energy_eV": {"r²SCAN+rVV10": -5.32, "rev-vdW-DF2": -4.28, "optB88-vdW": -4.69, "spread": "1.04 eV (20%)"}, "vibrations": "calculated", "log10_prefactor_per_second_at_250_C": 14.4, "notes_on_the_results": {"doubts": ["One of its bonds parts where no saddle was located, so its saddle is that of another stage."]}}, "log10_rate_of_the_fastest_reaction_per_site_per_second": {"r²SCAN+rVV10": [4.1, 4.1, 4.0], "rev-vdW-DF2": [4.1, 4.1, 4.0], "optB88-vdW": [4.1, 4.1, 4.0], "spread": [0.0, 0.0, 0.0]}, "notes_on_the_results": {"doubts": ["The face has rearranged under the bound molecule, in that 2 of its Ta–N bonds parted. The binding includes that, and no barrier to it was searched for.", "The bound molecule has a bond far longer than in the gas (Ta–N, by 21%), so it's only loosely called whole.", "The single point of the bound molecule has a force of 0.13 eV/Å, where the run that made its structure had 0.03. That run had no spin, and the single point has moments.", "The program warned of the electronic state or energy of the bound molecule (changed order)."]}}, "SiO₂": {"cell": "1.45 nm², 101 atoms before the gas, 1×1 k-points and 540 eV", "whole_molecule": {"held_by": "2 hydrogen bonds between its N and the face's H", "shortest_distances_Å": {"its N to the face's H": 1.66}, "its_most_stretched_bond": "Ta–N, by 6%", "bader_charge_of_the_bound_molecule_e": 0.17, "binding_energy_eV": {"r²SCAN+rVV10": -1.24, "rev-vdW-DF2": -1.12, "optB88-vdW": -1.49, "HSE06-D3(BJ)": -1.28, "ωB97M-V": -1.2, "spread": "0.37 eV (30%)"}, "vibrations": "calculated", "desorption": {"log10_prefactor_per_second_at_250_C": 19.8, "log10_rate_constant_per_second": {"r²SCAN+rVV10": [5.8, 8.5, 10.3], "rev-vdW-DF2": [7.3, 9.7, 11.3], "optB88-vdW": [2.9, 6.1, 8.3], "HSE06-D3(BJ)": [5.3, 8.1, 10.0], "ωB97M-V": [6.3, 8.9, 10.6], "spread": [4.4, 3.6, 3.0]}}}, "fastest_reaction_by_r²SCAN+rVV10_at_250_C": {"equation": "O–H* + Ta(NMe₂)₅ → O–Ta(NMe₂)₄* + HNMe₂", "doubts": ["Some of these results are doubtful; see the notes after them."], "sort": "exchange of its NMe₂ with the face's O–H", "lengths_at_its_top_Å": {"O–H, parting": 1.13, "H–N, forming": 1.36, "Ta–O, forming": 3.22}, "barrier_eV": {"r²SCAN+rVV10": 0.02, "rev-vdW-DF2": 0.03, "optB88-vdW": 0.03, "HSE06-D3(BJ)": 0.04, "ωB97M-V": 0.05, "spread": "0.03 eV"}, "top_eV": {"r²SCAN+rVV10": -1.22, "rev-vdW-DF2": -1.09, "optB88-vdW": -1.46, "HSE06-D3(BJ)": -1.24, "ωB97M-V": -1.15, "spread": "0.37 eV (30%)"}, "reaction_energy_with_the_by_product_in_the_gas_eV": {"r²SCAN+rVV10": -1.57, "rev-vdW-DF2": -1.45, "optB88-vdW": -1.75, "HSE06-D3(BJ)": -1.73, "ωB97M-V": -1.64, "spread": "0.30 eV (19%)"}, "vibrations": "calculated", "log10_prefactor_per_second_at_250_C": 12.9, "notes_on_the_results": {"doubts": ["Another proposed path, which might be lower, came to nothing in DFT."]}}, "log10_rate_of_the_fastest_reaction_per_site_per_second": {"r²SCAN+rVV10": [4.1, 4.1, 4.0], "rev-vdW-DF2": [4.1, 4.1, 4.0], "optB88-vdW": [4.1, 4.1, 4.0], "HSE06-D3(BJ)": [4.1, 4.1, 4.0], "ωB97M-V": [4.1, 4.1, 4.0], "spread": [0.0, 0.0, 0.0]}}}, "comparison": {"about": "These are calculated steps on ideal slabs, and no forecast of whether or where a film grows, even where the methods agree. A rule that we built on such steps called 22 of 50 published cases of selective deposition rightly (44%), where always saying “no selectivity” gets 25. What follows comes from the same states as the rates above. The precursor's uptake is how often an empty site gains it for at least a second. Where the bound molecule stays that long, every collision is assumed to count, less any that a calculated saddle before that state turns back. Otherwise it's the collisions times the chance of its likeliest reaction that leaves its central atom there. It has a range where a product can fall back or carry that atom off, or where the whole molecule, if it ignored its neighbours, would fill most sites but leaves within a second, as the further step that uses that state up takes a second or no time. Where r²SCAN+rVV10 has a by-product leave within that second, its calculated exit is the further step, and gives no range.", "log10_of_the_precursor's_uptake_on_TaN(100)_over_that_on_SiO₂": {"r²SCAN+rVV10": [0.0, 0.0, 0.0], "rev-vdW-DF2": [0.0, 0.0, 0.0], "optB88-vdW": [0.0, 0.0, 0.0], "spread": [0.0, 0.0, 0.0]}, "at_250_C": "By r²SCAN+rVV10, on TaN(100) the precursor binds by 3.4 eV and stays, and is assumed to be taken up at every collision, which is an upper limit, as any barrier on its way in is left out. On TaN(100) its bound state already has a bond far longer than in the gas, and so is partly reacted. On TaN(100) the face has to rearrange to reach its bound state. On SiO₂ the precursor is taken up by reacting (O–H* + Ta(NMe₂)₅ → O–Ta(NMe₂)₄* + HNMe₂), at about 10^4 s⁻¹. Its calculated uptake is within tenfold on the two by all 3 methods. It's over 1 s⁻¹ on both by all 3 methods."}, "run_times": {"about": "Measured hours of all the calculations that this pair draws on, most of which other records share. A card is a GPU.", "programs": ["dft", "dft", "PET-MAD-S 1.6.0", "simple-dftd3 1.7"], "r²SCAN+rVV10": {"core_hours": 2490.13}, "rev-vdW-DF2": {"core_hours": 73.76}, "optB88-vdW": {"core_hours": 68.86}, "HSE06-D3(BJ)": {"core_hours": 6.73}, "ωB97M-V": {"core_hours": 11.7, "card_hours": 0.01}, "searches, and other runs": {"core_hours": 241.17, "card_hours": 0.06}}}